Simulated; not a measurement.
{"formula": "EuPt2Si2", "space_group": "I4/mmm", "property": "optical response and colour of a metal", "method": {"name": "r²SCAN", "program": "dft", "known_error": "In our tests on 21 metals, its reflectance near 633 nm missed the measured one by 4 percentage points in the median, but by 19 to 28 in copper, TiN and AuAl₂, and in an earlier test by 38 in VN."}, "notes": ["The spectrum is that of independent particles, without local fields or spin–orbit coupling. The free electrons' damping isn't calculated, but taken as 0.1 eV. The transitions between bands are smeared by 0.1 eV, and their lifetimes, which would smooth peaks and dips, are left out.", "A reflectance is a flat surface's at normal incidence, and the colour is that of its mirror reflection in daylight. They and ε are means over polarisations. The film is free-standing and has that mean ε, and the sunlight is AM1.5G. The sphere is far smaller than the wavelength, and a value for a range is a mean over photon energy. The dip is the lowest clear local minimum from 390 to 750 nm, and its place is only rough.", "These are the figures of the magnetic order that is given, and can change much with that order. The plasma energy and colour can be far off if the moments are false. r²SCAN misplaces the f levels of Eu, so the transitions from or to them are unreliable.", "The lowest plasmon is taken as the first energy at which ε₁ rises through zero with an ε₂ under 2, or under 5 if that zero is sharp. The strongest peak of energy loss can lie far higher. Over 8 eV ε₁ often grazes zero, so the plasmon can be many eV wide, and another zero could have counted. Its energy hasn't been tested against measurement.", "The remaining notes are on the crystal's structure and ground state.", "A real form can lie above another if it is made at high pressure or temperature. DFT can also misrank two forms, as r²SCAN puts rutile above anatase, and hcp Co above bcc.", "r²SCAN puts Eu's filled 4f levels too high, which narrows the gap of a compound of divalent Eu or closes it, and its volume can be 5% too small. It also binds trivalent Eu too weakly, by about 0.6 eV for each Eu atom beyond its usual error, in our test against measurement.", "r²SCAN can choose the wrong magnetic order in a metal."], "caution": "The crystal's structure or ground state is in some doubt; see the notes after the results.", "structure": {"cell": {"a": 4.228, "c": 9.959}, "sites": [["Eu", "2a", 0, 0, 0], ["Pt", "4d", 0, 0.5, 0.25], ["Si", "4e", 0, 0, 0.3768]], "relaxed_in": "r²SCAN", "starting_structure": "a calculated one from the Materials Project"}, "values": {"unscreened_plasma_energy_of_free_electrons_eV": 4.14, "least_unscreened_plasma_energy_over_polarisations_eV": 2.98, "polarisation_of_plasmon_and_onset": "across c", "lowest_plasmon_eV": 16.8, "interband_onset_eV": null, "reflectance_percent": {"450 nm": 35, "550 nm": 51, "633 nm": 64, "650 nm": 64}, "permittivity_at_633_nm": {"ε1": -8.4, "ε2": 11}, "dip_in_reflectance": {"wavelength_nm": 390, "reflectance_percent": 31}, "interband_ε2": {"0.5 eV": 95, "0.75 eV": 60, "1 eV": 36, "1.25 eV": 25, "1.5 eV": 18, "2 eV": 9.9, "3 eV": 7.1, "5 eV": 6.6}, "plasmonic_quality_−ε1/ε2_at_633_nm": 0.78, "colour_CIELAB": {"L*": 77, "a*": 5, "b*": 19, "C*": 20}, "sunlight_absorbed_by_an_opaque_piece_percent": 38, "daylight_through_a_10_nm_film_percent": 46, "width_of_hyperbolic_range_eV": 0.0, "absorption_of_a_small_sphere_in_water_um2_per_um3": {"400 to 700 nm": 28, "700 to 1350 nm": 5.4}, "mean_interband_ε2_from_800_to_2500_nm": 43}, "ground_state": {"method": "r²SCAN", "program": "dft", "energy_above_hull_meV_per_atom": 73, "magnetic_order": "antiferromagnetic"}, "notes_on_the_results": {"notes": ["The free electrons' plasma energy is 4.14 eV (4.6 across c and 3.0 along c). The plasmon is given for light polarised across c, where the crystal conducts best. That polarisation's ε₁ first rises through zero at 2.40 eV, but with an ε₂ of 7.6 that is too damped to count as a plasmon. The lowest zero that is sharp, or has little loss, is the plasmon at 16.80 eV.", "Up to 8 eV, the mean ε₂ of the transitions between bands has a local peak of 8.9 at 3.8 eV. For light polarised across c, the ε₂ of the transitions between bands is already over 1 at 0.3 eV, the lowest energy that is looked at, so no onset is given. A clear window, in which it stays under 1 just above the plasmon, is looked for only where the plasmon lies under 5 eV.", "At 633 nm, depending on the polarisation, it reflects 62% across c and 68% along c, a contrast of 6 points.", "Between 0.5 and 5 eV, a small sphere of it in water absorbs with its most prominent peak at 2.60 eV, where its cross-section for each volume is 38 μm² per μm³ and ε is −2.6 + 4.4i for the polarisation that absorbs most. By 5 eV that cross-section has risen further, to 53. The sphere's plasmon needs ε₁ near −3.5 and a small ε₂.", "From 2.41 eV to 2.81 eV, ε₁ is negative for one polarisation and positive for another, and that is the widest of several such stretches. But to count as hyperbolic it has to be larger in size than ε₂ in both, and no such range is 0.05 eV wide. Within that stretch it comes nearest at 2.75 eV, where ε is 1.3 + 8.2i across c and −0.68 + 4.2i along c.", "The remaining notes are on the crystal's structure and ground state.", "The crystal lies 73 meV per atom above another structure of this formula, one built by analogy with a form of LaPt₂Si₂, in space group P4/nmm."]}, "run_times": {"this_property": ["r²SCAN single point with independent-particle optics (10 atoms, 486 k-points, 162 bands, k·p interpolation between the k-points, spin-polarised): 4.1 min on 4 vCPUs (AMD EPYC)."]}}